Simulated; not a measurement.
{"formula": "Cs2NbTe3", "space_group": "Cmcm", "property": "band gap", "method": {"name": "HSE06, without phonons or spin–orbit coupling", "program": "dft", "known_error": "In our one test on a magnet of a 4d or 5d metal HSE06's gap was about 2 eV wider than the measured one, and in 44 magnetic insulators of 3d metals it missed by 0.7 eV on average."}, "notes": ["The least direct gap is taken within one spin.", "Spin–orbit coupling, which is left out, may narrow this gap.", "In our tests on 257 tellurides, it took 0.2 eV off the gap in the median, and up to 0.6.", "An atomic sphere holds only a third to three quarters of a 4d or 5d ion's spin.", "Coordinates of k are in the reciprocal axes of the conventional cell.", "The remaining notes are on the crystal's structure and ground state.", "r²SCAN+rVV10 can choose the wrong magnetic order, or give one to a crystal that really has none."], "caution": "The crystal's structure or ground state is in some doubt; see the notes after the results.", "values": {"band_gap_eV": 1.38, "gap_type": "indirect", "valence_top_at": "zone-boundary point k = (0, 0, 0.5)", "conduction_bottom_at": "zone-boundary point k = (1, 0, 0)", "least_direct_gap_eV": 1.55, "least_direct_gap_at": "zone-boundary point k = (1, 0, 0)", "band_gap_with_spin_orbit_eV": null, "sizes_of_the_largest_moments_within_atomic_spheres_μB": {"Nb": 0.8}}, "structure": {"cell": {"a": 13.179, "b": 10.24, "c": 7.593}, "sites": [["Cs", "8g", 0.1543, 0.1746, 0.25], ["Nb", "4c", 0, 0.5915, 0.25], ["Te", "4c", 0, 0.8476, 0.25], ["Te", "8e", 0.362, 0, 0]], "relaxed_in": "r²SCAN+rVV10", "starting_structure": "a calculated one from the Open Quantum Materials Database"}, "ground_state": {"method": "r²SCAN+rVV10", "program": "dft", "energy_above_hull_meV_per_atom": 57, "band_gap_eV": 0.74, "band_gap_with_spin_orbit_eV": 0.73, "magnetic_order": "ferromagnetic", "kind_of_order_is_decided_in_this_method": false}, "notes_on_the_results": {"notes": ["Both edges belong to the majority spin.", "HSE06 with spin–orbit coupling isn't set up here for magnets. The change that the coupling makes in r²SCAN+rVV10 would leave a gap of 1.37 eV, but what it does to this partly filled shell there needn't hold in HSE06.", "The remaining notes are on the crystal's structure and ground state.", "The magnetic order is undecided, since the lowest states are too close to rank with confidence."]}, "run_times": {"this_property": ["HSE06 single point with band energies (12 atoms, 3×3×3 k-mesh, bands at 5 k-points, spin-polarised): 54 s on 16 vCPUs (AMD EPYC)."]}}